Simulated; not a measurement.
{"formula": "La2Pd8As", "space_group": "Amm2", "property": "optical response and colour of a metal", "method": {"name": "r²SCAN", "program": "dft", "known_error": "In our tests on 21 metals, its reflectance near 633 nm missed the measured one by 4 percentage points in the median, but by 19 to 28 in copper, TiN and AuAl₂, and in an earlier test by 38 in VN."}, "notes": ["The spectrum is that of independent particles, without local fields or spin–orbit coupling. The free electrons' damping isn't calculated, but taken as 0.1 eV. The transitions between bands are smeared by 0.1 eV, and their lifetimes, which would smooth peaks and dips, are left out.", "A reflectance is a flat surface's at normal incidence, and the colour is that of its mirror reflection in daylight. They and ε are means over polarisations. The film is free-standing and has that mean ε, and the sunlight is AM1.5G. The sphere is far smaller than the wavelength, and a value for a range is a mean over photon energy.", "r²SCAN misplaces the f levels of La, so the transitions from or to them are unreliable.", "The lowest plasmon is taken as the first energy at which ε₁ rises through zero with an ε₂ under 2, or under 5 if that zero is sharp."], "values": {"unscreened_plasma_energy_of_free_electrons_eV": 2.88, "least_unscreened_plasma_energy_over_polarisations_eV": 2.06, "polarisation_of_plasmon_and_onset": "along a", "lowest_plasmon_eV": null, "interband_onset_eV": null, "reflectance_percent": {"450 nm": 54, "550 nm": 58, "633 nm": 59, "650 nm": 59}, "permittivity_at_633_nm": {"ε1": -2.7, "ε2": 25}, "interband_ε2": {"0.5 eV": 59, "0.75 eV": 41, "1 eV": 35, "1.25 eV": 31, "1.5 eV": 30, "2 eV": 24, "3 eV": 11, "5 eV": 6.6}, "plasmonic_quality_−ε1/ε2_at_633_nm": 0.11, "colour_CIELAB": {"L*": 80, "a*": 1, "b*": 4, "C*": 4}, "sunlight_absorbed_by_an_opaque_piece_percent": 42, "daylight_through_a_10_nm_film_percent": 22, "width_of_hyperbolic_range_eV": 0.0, "absorption_of_a_small_sphere_in_water_um2_per_um3": {"400 to 700 nm": 17, "700 to 1350 nm": 4.6}, "mean_interband_ε2_from_800_to_2500_nm": 38}, "structure": {"cell": {"a": 4.367, "b": 17.685, "c": 5.392}, "sites": [["La", "4d", 0, 0.1273, 0], ["Pd", "2a", 0, 0, 0.5041], ["Pd", "2b", 0.5, 0, 0.1672], ["Pd", "4d", 0, 0.2032, 0.4974], ["Pd", "4e", 0.5, 0.1151, 0.5017], ["Pd", "4e", 0.5, 0.2462, 0.2365], ["As", "2b", 0.5, 0, 0.7312]], "relaxed_in": "r²SCAN", "starting_structure": "a guess, made by putting other elements into another crystal's structure, and relaxing or resizing it with learned potentials"}, "ground_state": {"method": "r²SCAN", "program": "dft", "energy_above_hull_meV_per_atom": 0, "magnetic_order": "none"}, "notes_on_the_results": {"notes": ["The free electrons' plasma energy is 2.88 eV (3.8 along a, 2.1 along b and 2.6 along c). The plasmon is given for light polarised along a, where the crystal conducts best. That polarisation's ε₁ first rises through zero at 1.04 eV, but with an ε₂ of 21 that is too damped to count as a plasmon. That polarisation has no plasmon up to 24 eV.", "For light polarised along a, the ε₂ of the transitions between bands is already over 1 at 0.3 eV, the lowest energy that is looked at, so no onset is given.", "At 633 nm, depending on the polarisation, it reflects 61% along a, 59% along b and 57% along c, a contrast of 3 points by the unrounded values.", "The absorption of a small sphere of it in water has no strong, clear peak between 0.5 and 5 eV, but rises to 75 μm² per μm³ by 5 eV. The sphere's plasmon needs ε₁ near −3.5 and a small ε₂.", "From 1.16 eV to 1.93 eV, ε₁ is negative for one polarisation and positive for another, and that is the widest of several such stretches. But to count as hyperbolic it has to be larger in size than ε₂ in both, and no such range is 0.05 eV wide. Within that stretch it comes nearest at 1.32 eV, where ε is 11 + 24i along a, 3.8 + 34i along b and −3.8 + 32i along c."]}, "run_times": {"this_property": ["r²SCAN single point with independent-particle optics (11 atoms, 270 k-points, 135-point k-mesh for the optics, 217 bands, k·p interpolation between the k-points): 2.0 min on 4 vCPUs (AMD EPYC)."]}}